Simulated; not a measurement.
{"formula": "CsLiRhF6", "space_group": "P312", "property": "magnetic ground state among collinear orders", "method": {"name": "r²SCAN", "program": "dft", "known_error": "On insulators without a U in our tests, it told rightly whether a magnet has a net moment or is an antiferromagnet in 124 of 135, missed measured ordered moments by 0.4 μB on average, and gave an order to 9 of 22 that really have none. Its competing phases and elements may have used any of our builds. Put on one zero, their energies agreed within 0.13 meV per atom in nine of ten, but about one magnetic run in fifty ended in another state."}, "notes": ["The moments are spins alone, and a site's is that within a sphere whose radius is about 0.4 of its atom's shortest bond. That holds only a third to three quarters of a 4d or 5d ion's spin."], "caution": "Some of these results are doubtful; see the notes after them.", "values": {"magnetic_order": "ferromagnetic", "kind_of_order_is_decided_in_this_method": false, "net_moment_μB_per_formula_unit": 1.0, "magnetisation_T": 0.074, "site_moments_μB": {"Rh": 0.58, "F": [0.08, 0.05, -0.01]}, "list_of_orders_from_another_structure_or_filling": [{"order": "spins opposed in none of the Rh–Rh pairs at 5.21 Å and all at 6.62 Å", "energy_meV_per_magnetic_atom": -0.1}, {"order": "parallel spins", "energy_meV_per_magnetic_atom": 0}, {"order": "spins opposed in half of the Rh–Rh pairs at 5.21 Å and none at 6.62 Å", "energy_meV_per_magnetic_atom": 0.2}, {"order": "spins opposed in all of the Rh–Rh pairs at 5.21 Å and all at 6.62 Å", "energy_meV_per_magnetic_atom": 0.4}]}, "structure": {"cell": {"a": 5.243, "c": 6.625}, "sites": [["Cs", "1a", 0, 0, 0], ["Li", "1d", "1/3", "2/3", 0.5], ["Rh", "1f", "2/3", "1/3", 0.5], ["F", "6l", 0.3777, 0.0184, 0.6633]], "relaxed_in": "r²SCAN", "starting_structure": "a calculated one from the Alexandria database"}, "ground_state": {"method": "r²SCAN", "program": "dft", "energy_above_hull_meV_per_atom": 31}, "notes_on_the_results": {"notes": ["By their coarse meshes of k-points, the list's energies can be several meV off.", "The runs in the list of orders had another structure, spin state or filling of the orbitals than the ground state, so their energies don't measure the coupling of its spins.", "The lowest orders that were compared lie within 1 meV per magnetic atom of each other, so in this method the crystal would order only below about 10 K, if at all, unless other pairs of spins couple more strongly.", "The magnetic order is undecided, since the lowest states are too close to rank with confidence. One of them has opposed spins and no net moment, and the values are for another.", "No state is clearly lower than this one, of those found from 13 collinear starts. The list's distances and energies, per Rh, are from rougher runs with fewer k-points, on one structure close to the final one. With the two compared states relaxed and with the full k-points, the best other state lies 0.1 meV per Rh lower. That is so slight that parallel spins are shown by convention. In the rougher runs, an opposed order at +0.2 meV per Rh has a gap in r²SCAN that is 0.08 eV wider than parallel spins'. The list leaves out further states, from +0.5 up.", "Parallel spins gain 125 meV per Rh on leaving the crystal's symmetry, under which the electrons share a degenerate level's orbitals equally. That comes from filling some of those orbitals rather than others, together with the distortion, and mostly from the filling if the atoms hardly move.", "A distortion to a lower symmetry strains the crystal by up to 1.8% and shifts atoms by up to 0.06 Å, which is averaged out in the structure that is given. Before that averaging, Rh has 6 F (2 at 1.90, 2 at 1.91 and 2 at 1.95 Å).", "Without a U, the gap in r²SCAN of a compound with moments on an open d shell can be several times too narrow.", "The ground state leaves out spin–orbit coupling, which is strong on Rh, and can change or remove the moments, and with them the order and any gap."]}}